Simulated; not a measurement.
{"formula": "Ba2V(BO3)2", "space_group": "C2/m", "property": "electric field gradients and quadrupole couplings", "method": {"name": "r²SCAN+U (U = 1 eV on V)", "program": "dft", "known_error": "In our tests on 74 crystals, none a known magnet or with a U, 83 quadrupole couplings lay typically 10% from the measured ones, but small ones can be far off, and in four salts with nearly degenerate d orbitals Fe's Mössbauer splittings were mostly 1.6 to 3 times too large."}, "notes": ["The gradients are for atoms at rest. Vzz is the tensor's principal value of largest size. A coupling is the size of eQVzz/h, for the isotope's tabulated quadrupole moment Q (Stone, IAEA, INDC(NDS)-0833, 2021). A site's number counts its element's sites in the structure's order.", "The gradients are those of the magnetic state, whose order, uneven filling of the orbitals or slight distortion can give a site a gradient or an asymmetry that the structure's symmetry forbids. Where it makes a site's atoms differ, the largest is given. An NQR line leaves out the hyperfine field of that order, which would split it.", "The remaining notes are on the crystal's structure and ground state.", "In our tests on oxides, the gap in r²SCAN with a U missed measured ones by 0.5 eV on average, and was about as often too wide as too narrow.", "r²SCAN+U can choose the wrong magnetic order, or give one to a crystal that really has none."], "caution": "The crystal's structure or ground state is in some doubt; see the notes after the results.", "structure": {"cell": {"a": 9.407, "b": 5.352, "c": 6.343, "beta": 118.47}, "sites": [["Ba", "4i", 0.2168, 0, 0.6785], ["V", "2a", 0, 0, 0], ["B", "4i", 0.4232, 0, 0.2323], ["O", "4i", 0.2654, 0, 0.1912], ["O", "8j", 0.0033, 0.2767, 0.2511]], "relaxed_in": "r²SCAN+U (U = 1 eV on V)", "starting_structure": "a calculated one from the Open Quantum Materials Database"}, "values": {"sites": {"Ba": {"Vzz_1e21_V_per_m2": 16.5, "asymmetry": 0.05, "isotope": "137Ba", "quadrupole_coupling_size_MHz": 94.3, "highest_NQR_line_MHz": 47.2}, "V": {"Vzz_1e21_V_per_m2": 1.52, "asymmetry": 0.11, "isotope": "51V", "quadrupole_coupling_size_MHz": 1.92, "highest_NQR_line_MHz": 0.41}, "B": {"Vzz_1e21_V_per_m2": 2.63, "asymmetry": 0.0, "Vzz_axis": "at 89° to its shortest bond (to O)", "isotope": "11B", "quadrupole_coupling_size_MHz": 2.58, "highest_NQR_line_MHz": 1.29}, "O1": {"Vzz_1e21_V_per_m2": -7.13, "asymmetry": 0.7, "isotope": "17O", "quadrupole_coupling_size_MHz": 4.41, "highest_NQR_line_MHz": 1.23}, "O2": {"Vzz_1e21_V_per_m2": -6.84, "asymmetry": 0.68, "isotope": "17O", "quadrupole_coupling_size_MHz": 4.23, "highest_NQR_line_MHz": 1.18}}}, "ground_state": {"method": "r²SCAN+U", "program": "dft", "energy_above_hull_meV_per_atom": 0, "magnetic_order": "antiferromagnetic"}, "notes_on_the_results": {"notes": ["By Löwdin's projections, B's p orbital along the axis of Vzz holds 0.56 electrons, and the two across it 0.65 each on average. These counts move charge from anions to cations, so they compare only between sites with like neighbours, and to about 0.03 electron. In our tests an imbalance of under 0.2 electron followed the gradient poorly.", "The remaining notes are on the crystal's structure and ground state.", "The lowest calculated mixture of competing phases rests on the fitted energy of V, with which that metal's compounds are usually off by 0.1 eV for each of its atoms, and seldom by over 0.3. Alloys and other metal-rich compounds of V are left out in r²SCAN+U, and one of them might lower the mixture."]}, "run_times": {"this_property": ["r²SCAN+U single point with electric field gradients (22 atoms, 144 k-points, spin-polarised): 23 s on 16 vCPUs (AMD EPYC).", "r²SCAN+U single point (22 atoms, 144 k-points, spin-polarised): 35 s on 16 vCPUs (AMD EPYC).", "Together these used 15 vCPU-minutes."]}}